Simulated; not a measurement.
{"formula": "KRuIO6", "space_group": "P312", "property": "band gap", "method": {"name": "HSE06, without phonons or spin–orbit coupling", "program": "dft", "known_error": "In our one test on a magnet of a 4d or 5d metal HSE06's gap was about 2 eV wider than the measured one, and in 44 magnetic insulators of 3d metals it missed by 0.7 eV on average."}, "notes": ["The least direct gap is taken within one spin.", "HSE06's band edges were sought on its k-mesh, at points where the ground state's bands lie at or near their edges, and where its own levels pointed to a narrower gap. So a place that symmetry doesn't fix is usually taken from those bands, and is only rough.", "Spin–orbit coupling, which is left out, may change this gap.", "Coordinates of k are in the reciprocal axes of the conventional cell.", "The remaining notes are on the crystal's structure and ground state.", "The magnetic orders were compared without spin–orbit coupling, which is strong on Ru, and can change which is lowest.", "r²SCAN can choose the wrong magnetic order, or give one to a crystal that really has none."], "caution": "The crystal's structure or ground state is in some doubt; see the notes after the results.", "structure": {"cell": {"a": 5.208, "c": 5.953}, "sites": [["K", "1a", 0, 0, 0], ["Ru", "1d", "1/3", "2/3", 0.5], ["I", "1f", "2/3", "1/3", 0.5], ["O", "6l", 0.3895, 0.0092, 0.6831]], "relaxed_in": "r²SCAN", "starting_structure": "a calculated one from the Alexandria database"}, "values": {"band_gap_eV": 1.87, "gap_type": "indirect", "valence_top_at": "near k = (0.33, 0.33, 0.35)", "conduction_bottom_at": "M", "least_direct_gap_eV": 1.95, "least_direct_gap_at": "near k = (0.33, 0.33, 0.42)", "band_gap_with_spin_orbit_eV": null}, "ground_state": {"method": "r²SCAN", "program": "dft", "energy_above_hull_meV_per_atom": 21, "band_gap_eV": 0.55, "band_gap_with_spin_orbit_eV": 0.52, "magnetic_order": "ferromagnetic", "kind_of_order_is_decided_in_this_method": false}, "notes_on_the_results": {"notes": ["Both edges belong to the minority spin.", "HSE06 with spin–orbit coupling isn't set up here for magnets. The change that the coupling makes in r²SCAN would leave a gap of 1.84 eV, but what it does to this partly filled shell there needn't hold in HSE06.", "The remaining notes are on the crystal's structure and ground state.", "The magnetic order is undecided, since the lowest states are too close to rank with confidence."]}, "run_times": {"this_property": ["HSE06 single point with band energies (9 atoms, 4×4×4 k-mesh, bands at 3 k-points, spin-polarised): 19 s on 16 vCPUs (AMD EPYC)."]}}